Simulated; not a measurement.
{"formula": "YRhAg2", "space_group": "P4/mmm", "property": "orbital make-up of the electronic states", "method": {"name": "r²SCAN, with Löwdin's projections of the states", "program": "our DFT code", "known_error": "In our tests on 61 crystals, our DFT code and VASP agreed within 0.05 eV on a centre and 1 point on a share nine times in ten, but another choice of orbitals often changes a share by 10 to 60% of itself, and typically moves a centre by 0.1 eV, or by 0.3 for an early metal's d and 0.7 for a metal's p."}, "notes": ["Our DFT code projects the states on free atoms' orbitals, made orthogonal by Löwdin's method, and our own script averages over energy, so counts and shares are approximate.", "A shell's centre is the mean energy of the middle 80% of its filled states, over all its element's atoms, and its marks are the means around their 10% and 90% points. Its count includes its share of the bonds, so a formally empty shell has one too.", "Energies are from the Fermi level, and states are counted down to −12 eV, or −17 for Y 4d. A shell may have gaps between its marks, so its centre is a mean and needn't be a level. Weight in a distant band can pull a mark far out, and the centre too.", "Densities of states are of both spins, and are converged to about 5%, except beside narrow peaks and in dips. Those at the Fermi level are averaged over about 0.1 eV, so beside a steep edge they take in its tail.", "The d shell of Y is wide enough to take in part of the neighbours' states, so its weight in the filled states and at the Fermi level can be too high."], "caution": "Some of these results are doubtful; see the notes after them.", "values": {"filled_shells": {"Y 4d": {"electrons_per_atom": 2.1, "centre_eV": -3.38, "lower_mark_eV": -6.2, "upper_mark_eV": -1.3}, "Rh 4d": {"electrons_per_atom": 8.6, "centre_eV": -2.58, "lower_mark_eV": -4.1, "upper_mark_eV": -1.8}, "Ag 4d": {"electrons_per_atom": 9.8, "centre_eV": -5.75, "lower_mark_eV": -6.6, "upper_mark_eV": -4.4}}, "states_at_the_fermi_level_per_eV_per_atom": 0.25, "mean_states_per_eV_per_atom_in_ranges_from_the_fermi_level": {"−1.5 to 0 eV": 0.19, "−0.3 to 0 eV": 0.11, "0 to 0.3 eV": 0.73, "0 to 1.5 eV": 0.7}, "shares_at_the_fermi_level_percent": {"Y 4d": 21, "Rh 4d": 16, "Ag 4d": 9, "the rest": 54}, "states_at_the_fermi_level_per_eV_per_atom_of_its_element": {"Y 4d": 0.21, "Rh 4d": 0.16, "Ag 4d": 0.044}}, "structure": {"cell": {"a": 4.005, "c": 4.553}, "sites": [["Y", "1a", 0, 0, 0], ["Rh", "1c", 0.5, 0.5, 0], ["Ag", "2e", 0, 0.5, 0.5]], "relaxed_in": "r²SCAN", "starting_structure": "a calculated one from the Alexandria database"}, "ground_state": {"method": "r²SCAN", "program": "our DFT code", "energy_above_hull_meV_per_atom": 51, "magnetic_order": "none"}, "notes_on_the_results": {"notes": ["Within 1.5 eV of the Fermi level the density of states, per eV and atom and averaged over about 0.1 eV, is highest (0.83) at +0.30 eV. Within 1.5 eV of the Fermi level it is lowest (0.085) at −0.30 eV.", "The rest of the states lies in shells that aren't named, such as most elements' outer s, or in no orbital, as between the atoms. At the Fermi level it is so large that the named shells are a poor description. Most metals' empty p shells aren't projected on, so their neighbours' counts and shares take in part of that weight."]}, "run_times": {"this_property": ["Our DFT code, r²SCAN single point with density of states (4 atoms, 648 k-points, 3,840-point k-mesh for the density of states): 21 s on 4 vCPUs (Intel Xeon)."]}}